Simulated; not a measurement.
{"material": "amorphous Ta₈₅Si₁₅ oxide", "family": "optical oxide films and glasses", "design": {"base": "Ta", "second": "Si", "second_percent": 15, "third": null, "third_percent": 0, "fourth": null, "fourth_percent": 0}, "nominal_atomic_percent": {"O": 70.8, "Si": 4.38, "Ta": 24.82}, "method": "The learned potential PET-MAD-S 1.6 cooled 6 melts of about 99 atoms (starting temperature 4300 to 4500 K) at 94 to 98 K/ps, with its pressure corrected to DFT's, to 45% of their starting temperature, and then to 300 K in a few ps. r²SCAN+rVV10 then relaxed each glass's atoms and volume at 0 K. Springs kept the hot anions from pairing. So fast a quench leaves more disorder than a real glass has, and the composition may really crystallise or unmix. VASP then calculated the cells in r²SCAN+rVV10 at one k-point, without spin. A cell counts as relaxed if no force is over 0.15 eV/Å. A learned potential proposes how the ions follow a strain or a field, and directions in which it slides are pinned. That can leave one cell's modulus a fifth too high. The moduli are Voigt's averages, an upper bound. Neighbours are counted within 1.32 times the cation's usual distance to its three nearest anions, and their means are over the cations. The mean bond length averages each kind of bond's median. The formation energy is from the elements' crystals and molecules, whose runs had their own cutoff and k-meshes, with no correction. The electrons' responses are plain r²SCAN's. The spectrum is of independent electrons on a finer mesh, with the empty bands raised by HSE06's shift. Tauc's line is fitted where α is 30,000 to 200,000 per cm, and no gap is given where it ends well below the cells' lowest transitions. The index is at 633 nm, from ε∞ in a finite field, with that spectrum's dispersion.", "check_against_measurements": {"summary": "Against measurements on dense films and bulk glasses of oxides and oxynitrides, this method's mean error, and its root-mean-square error in a change, were: density 1% low and 5% (45 cases); Young's modulus 18% low and 21% (29 cases); index 1% high and 3% (34 cases); dielectric constant κ 3% low and 37% (76 cases); Tauc gap 13% low and 23% (31 cases, and 1 with no value). Over amorphous materials of all sorts, they were 1% high and 2% for 50 bond lengths, and 1% high and 13% for 53 coordination numbers. No formation energy or thermal conductivity was compared.", "properties": {"density": {"bar": "met", "least_change_taken_as_resolved": "12%"}, "Young's modulus": {"bar": "missed, with an error in a change of 21% (23% among films), against a bar of 11% and 64% for predicting no change", "least_change_taken_as_resolved": "26%"}, "refractive index": {"bar": "missed, with an error in a change of 4.1% among films, against a bar of 3.5% and 19% for predicting no change", "least_change_taken_as_resolved": "7%"}, "dielectric constant κ": {"bar": "missed, with an error in a change of 37% (45% among films), against a bar of 15% and 90% for predicting no change", "least_change_taken_as_resolved": "57%"}, "Tauc gap": {"bar": "missed, with an error in a change of 23%, against a bar of 9% and 39% for predicting no change", "least_change_taken_as_resolved": "26%"}, "mean bond length": {"bar": "missed, with an error in a change of 2.7% among films, against a bar of 2% and 22% for predicting no change", "least_change_taken_as_resolved": "4%"}, "mean coordination number": {"bar": "missed, with an error in a change of 13% (15% among films), against a bar of 10% and 69% for predicting no change", "least_change_taken_as_resolved": "17%"}}}, "density_g_per_cm3": {"mean": 6.833, "standard_error": 0.056, "cells": 6}, "youngs_modulus_gpa": {"mean": 89.586, "standard_error": 6.336, "cells": 6}, "refractive_index": {"mean": 2.034, "standard_error": 0.009, "cells": 4}, "static_dielectric_constant": {"mean": 16.558, "standard_error": 0.628, "cells": 4}, "tauc_gap_ev": {"mean": 4.702, "standard_error": 0.041, "cells": 4}, "mean_coordination": {"mean": 5.322, "standard_error": 0.06, "cells": 6}, "mean_bond_length_angstrom": {"mean": 1.911, "standard_error": 0.004, "cells": 6}, "formation_energy_ev_per_atom": {"mean": -3.009, "standard_error": 0.005, "cells": 6}, "reuss_lower_bound_on_youngs_modulus_gpa": 73.687, "neighbours": {"O": {"Si": {"number": 0.246, "median_distance_angstrom": 1.627}, "Ta": {"number": 1.948, "median_distance_angstrom": 1.947}}, "Si": {"O": {"number": 4.0, "median_distance_angstrom": 1.627}}, "Ta": {"O": {"number": 5.554, "median_distance_angstrom": 1.947}}}, "spectrum": {"note": "Near and below the gap it includes the defect states that so fast a quench leaves.", "photon_energy_ev": [3.7, 4.2, 4.7, 5.2, 5.7, 6.2, 6.7, 7.2, 7.7], "epsilon_2": [0.0, 0.0, 0.037, 0.686, 2.574, 4.418, 5.011, 4.977, 4.609]}, "notes_on_the_results": {"remarks": ["HSE06's highest filled and lowest empty levels at Γ, which may be a defect's, lie 4.63, 4.78, 4.77, 4.57 eV apart in the cells. It puts the six levels on each side of the gap 1.06 eV further apart, on average, than r²SCAN does.", "Tauc's line is fitted to the cells' mean r²SCAN spectrum of independent electrons, raised by that much, where α is 30,000 to 200,000 cm⁻¹. α first reaches 10,000 cm⁻¹ at 4.85 eV and 100,000 cm⁻¹ at 5.35 eV.", "The cells' own indices are 2.059, 2.020, 2.027, 2.028, and those cells' mean density is 6.844 g/cm³."]}, "run_times": ["melt and quench on the learned potential PET-MAD-S 1.6 (with VASP's single points, to correct its pressure), 4 runs (96 to 103 atoms): 3,853 to 10,760 s each on 4 vCPUs (AMD EPYC, Intel Xeon).", "r²SCAN+rVV10 relaxation in VASP, 6 runs (96 to 103 atoms): 475 to 3,033 s each on 16 vCPUs (AMD EPYC, Intel Xeon).", "r²SCAN response to a field in VASP, 4 runs (96 to 103 atoms): 1,124 to 2,516 s each on 16 vCPUs (AMD EPYC).", "r²SCAN+rVV10 force constants in VASP, 4 runs (96 to 103 atoms): 420 to 982 s each on 16 vCPUs (AMD EPYC, Intel Xeon).", "r²SCAN+rVV10 elastic constants in VASP, 6 runs (96 to 103 atoms): 878 to 1,372 s each on 16 vCPUs (AMD EPYC, Intel Xeon).", "HSE06 levels in VASP, 4 runs (96 to 103 atoms): 167 to 208 s each on 16 vCPUs (AMD EPYC, Intel Xeon).", "r²SCAN optical spectrum in VASP, 4 runs (96 to 103 atoms): 701 to 1,066 s each on 16 vCPUs (AMD EPYC).", "melt and quench on the learned potential PET-MAD-S 1.6, 2 runs (99 atoms): 7,915 to 9,658 s each on 4 vCPUs (AMD EPYC)."]}